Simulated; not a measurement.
{"formula": "SnTeS4", "space_group": "P2/m", "property": "one free layer's structure and bands, and the energy to peel it off the crystal", "method": {"name": "r²SCAN+rVV10, with HSE06 for the gap that is marked so", "program": "dft", "known_error": "In our tests its exfoliation energies lay within the wide scatter of measurements for three crystals and 35% under the one measurement for a fourth, the gaps of 11 monolayers were on average a fifth narrower than tunnelling spectra give on a substrate (which itself narrows them), and the ionisation energies of three dichalcogenides were within 0.15 eV of the usual values on a substrate, so that with the narrow gaps their affinities came out 0.4 to 0.6 eV too large, while wide-gap BN's ionisation energy was 1.5 eV too small. Those tests were all without HSE06."}, "notes": ["Here k is in the reciprocal vectors of the layer's cell.", "The layer's other figures leave out spin–orbit coupling.", "The shortest contact between the crystal's layers is S–S.", "The layer was relaxed with about 14 Å of vacuum between its images, keeping its symmetry, and wasn't tested for distortions or unstable vibrations. Its cell is converged to about 0.3% by its stress, with any steps made between relaxations in fixed cells.", "The space group and the ground state are the bulk crystal's, as are the sizes of the errors in the later notes, though their warnings about the method hold for the layer too.", "The remaining notes are on the crystal's structure and ground state.", "Without spin–orbit coupling, a narrow gap in r²SCAN+rVV10 of a compound of Sb, Te, Hg or Tl can be too wide as well as too narrow."], "caution": "Some of these results are doubtful; see the notes after them.", "values": {"exfoliation_energy_meV_per_Å2": 16.6, "exfoliation_energy_meV_per_atom": 67, "exfoliation_energy_from_a_better_stacking_meV_per_Å2": 16.9, "layer_band_gap_eV": 1.01, "layer_gap_is_direct": false, "layer_least_direct_gap_eV": 1.27, "layer_valence_top_at": "a point near k = (0.14, 0.5)", "layer_conduction_bottom_at": "S", "layer_band_gap_hse06_eV": 1.43, "layer_band_gap_with_spin_orbit_eV": 1.01, "layer_ionisation_energy_eV": 6.12, "layer_electron_affinity_eV": 5.11, "layer_magnetic_order": "none", "layer_thickness_between_outermost_nuclei_Å": 3.05, "layer_strain_when_freed_percent": {"least": -0.2, "greatest": -0.1}, "layer_spacing_in_the_crystal_Å": 5.96, "shortest_contact_between_layers_Å": 3.61}, "structure": {"free_layer": {"layer_group_in_its_standard_setting": "p2/m11", "cell": {"a": 3.718, "b": 6.471, "gamma": 90.0}, "columns": ["element", "x", "y", "height_Å"], "atoms": [["Sn", 0.0, 0.0, 0.0], ["Te", 0.5, 0.5, 0.0], ["S", 0.0, 0.6791, -1.523], ["S", 0.5, 0.1557, -1.483], ["S", 0.5, 0.8443, 1.483], ["S", 0.0, 0.3209, 1.523]], "relaxed_in": "r²SCAN+rVV10"}, "bulk_crystal": {"cell": {"a": 6.479, "b": 3.724, "c": 5.955, "beta": 89.96}, "sites": [["Sn", "1a", 0, 0, 0], ["Te", "1e", 0.5, 0.5, 0], ["S", "2m", 0.3214, 0, 0.2562], ["S", "2n", 0.1561, 0.5, 0.7513]], "relaxed_in": "r²SCAN+rVV10", "starting_structure": "a calculated one from the Open Quantum Materials Database"}}, "ground_state": {"method": "r²SCAN+rVV10", "program": "dft", "energy_above_hull_meV_per_atom": 57, "magnetic_order": "none"}, "notes_on_the_results": {"notes": ["By an estimate from runs of rigid layers, the crystal would gain 0.3 meV/Å² by sliding its layers to another stacking.", "Where the edges lie is less sure than the gap, since other valleys may come close.", "In HSE06, by the DFT code, at the same positions and without spin–orbit coupling, the layer's gap is 1.43 eV, indirect by 0.23 eV. The crystal's gap in HSE06 is 1.28 eV.", "In the DFT code's r²SCAN+rVV10, the layer's gap is 1.01 eV with spin–orbit coupling and 1.01 eV without.", "The remaining notes are on the crystal's structure and ground state.", "The crystal's relaxation moved far from the starting structure."]}, "run_times": {"this_property": ["r²SCAN+rVV10 single point, 9 runs (6 atoms): from 8 s (16 k-points, cell with vacuum) to 17 s (315 k-points) on 4 vCPUs (AMD EPYC), summing to 1.8 min.", "r²SCAN+rVV10 single point (6 atoms, 315 k-points): 7 s on 16 vCPUs (AMD EPYC).", "r²SCAN+rVV10 relaxation in a fixed cell, 4 runs (6 atoms, 45 k-points, cell with vacuum, 4 steps): 6 to 10 s each on 16 vCPUs (AMD EPYC), summing to 32 s.", "r²SCAN+rVV10 single point with band energies, 4 runs (6 atoms, 24 k-points, cell with vacuum): from 6 s (bands at 69 k-points) to 9 s (bands at 82 k-points) on 16 vCPUs, summing to 29 s.", "r²SCAN+rVV10 single point with band energies, 2 runs (6 atoms, 24 k-points, bands at 30 k-points, cell with vacuum): 13 to 15 s each on 4 vCPUs (AMD EPYC).", "HSE06 single point with band energies (6 atoms, 50 k-points, bands at 6 k-points): 22 s on 32 vCPUs (AMD EPYC).", "HSE06 single point with band energies (6 atoms, 108 k-points, bands at 8 k-points): 14 s on 16 vCPUs (Intel Xeon).", "r²SCAN+rVV10+SOC single point with band energies (6 atoms, 16 k-points, bands at 15 k-points, cell with vacuum): 10 s on 16 vCPUs (AMD EPYC).", "Together these used 45 vCPU-minutes."]}}